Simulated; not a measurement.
{"series": "Zn in Si", "what_changes": "the dopant's concentration, and with it the shape of its ordered array", "about": "These values are gathered from the members' own records, and the series may have further members that aren't given here. A pair of members is compared in the methods that have both. The methods disagree on it if two put it in opposite orders, each by more than any stated margin, and it's otherwise too close to tell if one is within that margin. Signs are counted likewise. A percentage is null where the mean size is within the margin. Agreement between methods doesn't show that they're right.", "quantities": [{"quantity": "free electrons for each dopant, with holes negative", "methods_and_checks": ["Plane-wave PAW calculations in VASP 6.6.1 (our patched build) of ordered supercells with the undoped lattice, on r²SCAN's structures (with rVV10 in a layered host), with no spin–orbit coupling. Our own script unfolds their bands onto the host's."], "members": [{"member": "0.781% of the Si sites (3.9×10²⁰ cm⁻³)", "note": "In LAK it has a moment. In r²SCAN, TASK and LAK its carriers are neither clearly free nor clearly bound. In r²SCAN, TASK and LAK a band edge isn't well defined."}, {"member": "1.56% of the Si sites (7.7×10²⁰ cm⁻³)", "note": "In HSE06 and LAK it has a moment. In HSE06 and LAK its carriers are neither clearly free nor clearly bound. In TASK its effect on the Fermi level is uncertain. In HSE06 and LAK a band edge isn't well defined. In TASK it mixes so much with the band that its mass is rough.", "r²SCAN": -2.0, "TASK": -2.0}, {"member": "3.12% of the Si sites (1.5×10²¹ cm⁻³)", "note": "In HSE06 it has a moment. In TASK its effect on the Fermi level is uncertain. In r²SCAN and TASK it mixes so much with the band that its mass is rough.", "HSE06": -2.0, "r²SCAN": -2.0, "TASK": -2.0, "LAK": -2.0}], "agreement": {"margin": 0.15, "all methods": {"on_each_member's_sign": {"agree": 2, "disagree": 0}, "on_each_pair's_order": {"agree": 0, "disagree": 0, "too_close_to_tell": 1}}, "TASK against r²SCAN": {"on_each_member's_sign": {"agree": 2, "disagree": 0}, "on_each_pair's_order": {"agree": 0, "disagree": 0, "too_close_to_tell": 1}, "mean_difference": 0.0, "mean_absolute_difference_as_percent_of_the_mean_size": 0.0, "mean_absolute_difference_in_changes_between_members_as_percent_of_their_mean_size": null}}}, {"quantity": "the change in the gap between the host's band edges, at the undoped lattice, in eV", "methods_and_checks": ["Plane-wave PAW calculations in VASP 6.6.1 (our patched build) of ordered supercells with the undoped lattice, on r²SCAN's structures (with rVV10 in a layered host), with no spin–orbit coupling. Our own script unfolds their bands onto the host's. None of these functionals has the carriers' dynamical screening, which narrows a real doped crystal's gap, and only the hybrid has part of their exchange. The gap's narrowing by carriers missed our check: for Si in β-Ga₂O₃ and Zn in GaAs, HSE06 gave only about 12% of that inferred from measurements, and the meta-GGAs about 5%. For 11 isovalent dopants in tetrahedral hosts and In₂O₃, HSE06's change of gap, with the lattice free, always had the measured sign, and a median error of 0.02 eV, or 18% (15 to 34% in the meta-GGAs). It missed our check on the differences between one host's dopants. The array's shape matters. For 147 dopants in two shapes of cell, scaled to one concentration, r²SCAN's change of gap differed by a median of 0.012 eV (28% of it), and for one in ten by over 0.04 eV, or more than its own size. The edges are the host's own, at Γ and at 0.83 of the way from Γ to X, and each is the mean of any states that the dopant splits, at one k-point of the cell. Its own states, a split-off one or another valley may lie further into the gap."], "members": [{"member": "0.781% of the Si sites (3.9×10²⁰ cm⁻³)", "note": "In LAK it has a moment. In r²SCAN, TASK and LAK its carriers are neither clearly free nor clearly bound. In r²SCAN, TASK and LAK a band edge isn't well defined."}, {"member": "1.56% of the Si sites (7.7×10²⁰ cm⁻³)", "note": "In HSE06 and LAK it has a moment. In HSE06 and LAK its carriers are neither clearly free nor clearly bound. In TASK its effect on the Fermi level is uncertain. In HSE06 and LAK a band edge isn't well defined. In TASK it mixes so much with the band that its mass is rough.", "r²SCAN": -0.22, "TASK": -0.234}, {"member": "3.12% of the Si sites (1.5×10²¹ cm⁻³)", "note": "In HSE06 it has a moment. In TASK its effect on the Fermi level is uncertain. In r²SCAN and TASK it mixes so much with the band that its mass is rough.", "HSE06": -0.365, "r²SCAN": -0.277, "TASK": -0.297, "LAK": -0.311}], "agreement": {"margin": 0.01, "all methods": {"on_each_member's_sign": {"agree": 2, "disagree": 0}, "on_each_pair's_order": {"agree": 1, "disagree": 0}}, "TASK against r²SCAN": {"on_each_member's_sign": {"agree": 2, "disagree": 0}, "on_each_pair's_order": {"agree": 1, "disagree": 0}, "mean_difference": -0.017, "mean_absolute_difference_as_percent_of_the_mean_size": 6.8, "mean_absolute_difference_in_changes_between_members_as_percent_of_their_mean_size": 10.5}}}, {"quantity": "the change in the gap once the lattice is free, in eV", "methods_and_checks": ["Plane-wave PAW calculations in VASP 6.6.1 (our patched build) of ordered supercells with the undoped lattice, on r²SCAN's structures (with rVV10 in a layered host), with no spin–orbit coupling. Our own script unfolds their bands onto the host's. None of these functionals has the carriers' dynamical screening, which narrows a real doped crystal's gap, and only the hybrid has part of their exchange. The gap's narrowing by carriers missed our check: for Si in β-Ga₂O₃ and Zn in GaAs, HSE06 gave only about 12% of that inferred from measurements, and the meta-GGAs about 5%. For 11 isovalent dopants in tetrahedral hosts and In₂O₃, HSE06's change of gap, with the lattice free, always had the measured sign, and a median error of 0.02 eV, or 18% (15 to 34% in the meta-GGAs). It missed our check on the differences between one host's dopants. The array's shape matters. For 147 dopants in two shapes of cell, scaled to one concentration, r²SCAN's change of gap differed by a median of 0.012 eV (28% of it), and for one in ten by over 0.04 eV, or more than its own size. The edges are the host's own, at Γ and at 0.83 of the way from Γ to X, and each is the mean of any states that the dopant splits, at one k-point of the cell. Its own states, a split-off one or another valley may lie further into the gap. To that is added the undoped host's change of gap, in r²SCAN, under the strain that would free the doped cell."], "members": [{"member": "0.781% of the Si sites (3.9×10²⁰ cm⁻³)", "note": "In LAK it has a moment. In r²SCAN, TASK and LAK its carriers are neither clearly free nor clearly bound. In r²SCAN, TASK and LAK a band edge isn't well defined."}, {"member": "1.56% of the Si sites (7.7×10²⁰ cm⁻³)", "note": "In HSE06 and LAK it has a moment. In HSE06 and LAK its carriers are neither clearly free nor clearly bound. In TASK its effect on the Fermi level is uncertain. In HSE06 and LAK a band edge isn't well defined. In TASK it mixes so much with the band that its mass is rough.", "r²SCAN": -0.219, "TASK": -0.232}, {"member": "3.12% of the Si sites (1.5×10²¹ cm⁻³)", "note": "In HSE06 it has a moment. In TASK its effect on the Fermi level is uncertain. In r²SCAN and TASK it mixes so much with the band that its mass is rough.", "HSE06": -0.361, "r²SCAN": -0.273, "TASK": -0.293, "LAK": -0.307}], "agreement": {"margin": 0.01, "all methods": {"on_each_member's_sign": {"agree": 2, "disagree": 0}, "on_each_pair's_order": {"agree": 1, "disagree": 0}}, "TASK against r²SCAN": {"on_each_member's_sign": {"agree": 2, "disagree": 0}, "on_each_pair's_order": {"agree": 1, "disagree": 0}, "mean_difference": -0.0165, "mean_absolute_difference_as_percent_of_the_mean_size": 6.7, "mean_absolute_difference_in_changes_between_members_as_percent_of_their_mean_size": 13.0}}}, {"quantity": "the lattice's mean linear strain over the dopants' density, in Å³", "methods_and_checks": ["r²SCAN in VASP 6.6.1 (our patched build): the stress of an ordered supercell, relaxed at the undoped lattice, over the host's stiffness. Against measured lattices, for 17 dopants in Si, Ge, diamond, GaAs, GaSb and two oxides, the median error in the strain over the dopants' density was 0.25 Å³, or 9%, with every sign right, which passed our check. In those oxides, Nb's in SrTiO₃ was 1% too large, and Sn's in In₂O₃ 37% too small. It has no layered host."], "members": [{"member": "0.781% of the Si sites (3.9×10²⁰ cm⁻³)", "note": "In LAK it has a moment. In r²SCAN, TASK and LAK its carriers are neither clearly free nor clearly bound. In r²SCAN, TASK and LAK a band edge isn't well defined.", "r²SCAN": 0.45}, {"member": "1.56% of the Si sites (7.7×10²⁰ cm⁻³)", "note": "In HSE06 and LAK it has a moment. In HSE06 and LAK its carriers are neither clearly free nor clearly bound. In TASK its effect on the Fermi level is uncertain. In HSE06 and LAK a band edge isn't well defined. In TASK it mixes so much with the band that its mass is rough.", "r²SCAN": 0.46}, {"member": "3.12% of the Si sites (1.5×10²¹ cm⁻³)", "note": "In HSE06 it has a moment. In TASK its effect on the Fermi level is uncertain. In r²SCAN and TASK it mixes so much with the band that its mass is rough.", "r²SCAN": 0.47}]}, {"quantity": "the Fermi level's depth into the valence band, in eV", "methods_and_checks": ["Plane-wave PAW calculations in VASP 6.6.1 (our patched build) of ordered supercells with the undoped lattice, on r²SCAN's structures (with rVV10 in a layered host), with no spin–orbit coupling. Our own script unfolds their bands onto the host's. The rise of the absorption edge, or of the Fermi level over the valence edge, missed our check: for 10 donors in oxides and GaN, HSE06's was always above the measured one, by a median of 0.24 eV, or 82%, and the meta-GGAs' by 0.23 to 0.29 eV. It had the right order in 39 of the 41 pairs of one lab's samples that differ by over 0.05 eV. Between two shapes of cell, for 120 donors and acceptors in r²SCAN, the dopant's effect on the Fermi level differed by a median of 0.006 eV (2% of its depth), and for one in ten by over 0.04 eV (9%). Its effect on the mass differed by under 4% of the mass for nine in ten."], "members": [{"member": "1.56% of the Si sites (7.7×10²⁰ cm⁻³)", "note": "In HSE06 and LAK it has a moment. In HSE06 and LAK its carriers are neither clearly free nor clearly bound. In TASK its effect on the Fermi level is uncertain. In HSE06 and LAK a band edge isn't well defined. In TASK it mixes so much with the band that its mass is rough."}, {"member": "3.12% of the Si sites (1.5×10²¹ cm⁻³)", "note": "In HSE06 it has a moment. In TASK its effect on the Fermi level is uncertain. In r²SCAN and TASK it mixes so much with the band that its mass is rough."}]}, {"quantity": "the holes' optical mass, in free electron masses", "methods_and_checks": ["Plane-wave PAW calculations in VASP 6.6.1 (our patched build) of ordered supercells with the undoped lattice, on r²SCAN's structures (with rVV10 in a layered host), with no spin–orbit coupling. Our own script unfolds their bands onto the host's. The masses missed our check against measured plasma energies: for 10 pairs of host and dopant, HSE06's median error was 32%, and the meta-GGAs' 19 to 34%. In HSE06, Mo in In₂O₃ got no mass, and counts as a miss. P in Ge was within 1%, Sn in In₂O₃ about 10% too light, C in GaAs 45% too heavy, and Nb in SrTiO₃ 65% too light. Two labs' masses for Al in ZnO themselves differ by a factor of 1.8. Between two shapes of cell, for 120 donors and acceptors in r²SCAN, the dopant's effect on the Fermi level differed by a median of 0.006 eV (2% of its depth), and for one in ten by over 0.04 eV (9%). Its effect on the mass differed by under 4% of the mass for nine in ten."], "members": [{"member": "1.56% of the Si sites (7.7×10²⁰ cm⁻³)", "note": "In HSE06 and LAK it has a moment. In HSE06 and LAK its carriers are neither clearly free nor clearly bound. In TASK its effect on the Fermi level is uncertain. In HSE06 and LAK a band edge isn't well defined. In TASK it mixes so much with the band that its mass is rough.", "TASK": 0.393}, {"member": "3.12% of the Si sites (1.5×10²¹ cm⁻³)", "note": "In HSE06 it has a moment. In TASK its effect on the Fermi level is uncertain. In r²SCAN and TASK it mixes so much with the band that its mass is rough.", "r²SCAN": 0.455, "TASK": 0.423}]}, {"quantity": "the holes' optical mass over that of the undoped host's rigid bands with as many, less one, in %", "methods_and_checks": ["Plane-wave PAW calculations in VASP 6.6.1 (our patched build) of ordered supercells with the undoped lattice, on r²SCAN's structures (with rVV10 in a layered host), with no spin–orbit coupling. Our own script unfolds their bands onto the host's. Between two shapes of cell, for 120 donors and acceptors in r²SCAN, the dopant's effect on the Fermi level differed by a median of 0.006 eV (2% of its depth), and for one in ten by over 0.04 eV (9%). Its effect on the mass differed by under 4% of the mass for nine in ten."], "members": [{"member": "1.56% of the Si sites (7.7×10²⁰ cm⁻³)", "note": "In HSE06 and LAK it has a moment. In HSE06 and LAK its carriers are neither clearly free nor clearly bound. In TASK its effect on the Fermi level is uncertain. In HSE06 and LAK a band edge isn't well defined. In TASK it mixes so much with the band that its mass is rough.", "TASK": 10.0}, {"member": "3.12% of the Si sites (1.5×10²¹ cm⁻³)", "note": "In HSE06 it has a moment. In TASK its effect on the Fermi level is uncertain. In r²SCAN and TASK it mixes so much with the band that its mass is rough.", "r²SCAN": 6.0, "TASK": 6.0}]}]}